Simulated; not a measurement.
{"series": "abstraction by a radical, as the face changes (reaction: H(g) + Cl* → HCl(g); crystal: Si; cover of the other sites: Cl)", "what_changes": "the face", "about": "These values are gathered from the members' own records, and the series may have further members that aren't given here. A pair of members is compared in the methods that have both. The methods disagree on it if two put it in opposite orders, each by more than any stated margin, and it's otherwise too close to tell if one is within that margin. Signs are counted likewise. A percentage is null where the mean size is within the margin. Agreement between methods doesn't show that they're right.", "quantities": [{"quantity": "the barrier from the lowest earlier minimum on the surface to the saddle, in eV", "methods_and_checks": ["Plane-wave PAW DFT on slabs in the DFT code, with no zero-point terms. A learned potential proposed the structures, r²SCAN+rVV10 converged them, and any other method is a single point on those. This sort of step missed our check against measurements. Against 3 measured activation energies for an H atom to take hydrogen from silicon or diamond, with zero-point terms added and the lowest of our mechanisms for each, r²SCAN+rVV10 was off by 0.15 eV on average (131% of their mean size), and too low in each. Most of that error is diamond's, as silicon has almost no barrier. RPBE has no dispersion term, so can put a state that dispersion binds, as it does a large adsorbed molecule, far too high. The methods' agreement is therefore also counted without it. A value “on a cluster” is a hybrid's on the slab, corrected to the named method on a cluster that is cut from it, and so isn't independent of that hybrid's."], "members": [{"member": "(001)-2×1 with rebonded SB steps, at a surface Si atom that is rebonded to a step", "r²SCAN+rVV10": 0.24, "CCSD(T) on a cluster": 0.53, "HSE06-D3(BJ)": 0.37, "rev-vdW-DF2": 0.13, "RPBE": 0.21, "ωB97M-V on a cluster": 0.53}, {"member": "(001)-2×1, at a surface Si atom", "r²SCAN+rVV10": 0.25, "CCSD(T) on a cluster": 0.52, "HSE06-D3(BJ)": 0.36, "rev-vdW-DF2": 0.14, "RPBE": 0.18, "ωB97M-V on a cluster": 0.52}, {"member": "(110), at a surface Si atom", "r²SCAN+rVV10": 0.16, "CCSD(T) on a cluster": 0.43, "HSE06-D3(BJ)": 0.31, "rev-vdW-DF2": 0.07, "RPBE": 0.15, "ωB97M-V on a cluster": 0.44}, {"member": "(111), at a surface Si atom", "r²SCAN+rVV10": 0.23, "CCSD(T) on a cluster": 0.51, "HSE06-D3(BJ)": 0.35, "rev-vdW-DF2": 0.13, "RPBE": 0.2, "ωB97M-V on a cluster": 0.51}], "agreement": {"margin": 0.03, "all methods but CCSD(T) on a cluster and RPBE and ωB97M-V on a cluster": {"on_each_member's_sign": {"agree": 4, "disagree": 0}, "on_each_pair's_order": {"agree": 3, "disagree": 0, "too_close_to_tell": 3}}, "all methods": {"on_each_member's_sign": {"agree": 4, "disagree": 0}, "on_each_pair's_order": {"agree": 2, "disagree": 0, "too_close_to_tell": 4}}, "HSE06-D3(BJ) against r²SCAN+rVV10": {"on_each_member's_sign": {"agree": 4, "disagree": 0}, "on_each_pair's_order": {"agree": 3, "disagree": 0, "too_close_to_tell": 3}, "mean_difference": 0.128, "mean_absolute_difference_as_percent_of_the_mean_size": 58.0, "mean_absolute_difference_in_changes_between_members_as_percent_of_their_mean_size": 46.4}, "rev-vdW-DF2 against r²SCAN+rVV10": {"on_each_member's_sign": {"agree": 4, "disagree": 0}, "on_each_pair's_order": {"agree": 3, "disagree": 0, "too_close_to_tell": 3}, "mean_difference": -0.102, "mean_absolute_difference_as_percent_of_the_mean_size": 46.6, "mean_absolute_difference_in_changes_between_members_as_percent_of_their_mean_size": 25.0}, "CCSD(T) on a cluster against r²SCAN+rVV10": {"on_each_member's_sign": {"agree": 4, "disagree": 0}, "on_each_pair's_order": {"agree": 3, "disagree": 0, "too_close_to_tell": 3}, "mean_difference": 0.278, "mean_absolute_difference_as_percent_of_the_mean_size": 126.1, "mean_absolute_difference_in_changes_between_members_as_percent_of_their_mean_size": 25.0}, "RPBE against r²SCAN+rVV10": {"on_each_member's_sign": {"agree": 4, "disagree": 0}, "on_each_pair's_order": {"agree": 2, "disagree": 0, "too_close_to_tell": 4}, "mean_difference": -0.035, "mean_absolute_difference_as_percent_of_the_mean_size": 15.9, "mean_absolute_difference_in_changes_between_members_as_percent_of_their_mean_size": 64.3}, "ωB97M-V on a cluster against r²SCAN+rVV10": {"on_each_member's_sign": {"agree": 4, "disagree": 0}, "on_each_pair's_order": {"agree": 3, "disagree": 0, "too_close_to_tell": 3}, "mean_difference": 0.28, "mean_absolute_difference_as_percent_of_the_mean_size": 127.3, "mean_absolute_difference_in_changes_between_members_as_percent_of_their_mean_size": 21.4}}}, {"quantity": "the largest rise on the whole way from the reactants to the products, any desorption included, in eV", "methods_and_checks": ["Plane-wave PAW DFT on slabs in the DFT code, with no zero-point terms. A learned potential proposed the structures, r²SCAN+rVV10 converged them, and any other method is a single point on those. This sort of step missed our check against measurements. Against 3 measured activation energies for an H atom to take hydrogen from silicon or diamond, with zero-point terms added and the lowest of our mechanisms for each, r²SCAN+rVV10 was off by 0.15 eV on average (131% of their mean size), and too low in each. Most of that error is diamond's, as silicon has almost no barrier. RPBE has no dispersion term, so can put a state that dispersion binds, as it does a large adsorbed molecule, far too high. The methods' agreement is therefore also counted without it. A value “on a cluster” is a hybrid's on the slab, corrected to the named method on a cluster that is cut from it, and so isn't independent of that hybrid's."], "members": [{"member": "(001)-2×1 with rebonded SB steps, at a surface Si atom that is rebonded to a step", "r²SCAN+rVV10": 0.24, "CCSD(T) on a cluster": 0.53, "HSE06-D3(BJ)": 0.37, "rev-vdW-DF2": 0.14, "RPBE": 0.26, "ωB97M-V on a cluster": 0.53}, {"member": "(001)-2×1, at a surface Si atom", "r²SCAN+rVV10": 0.25, "CCSD(T) on a cluster": 0.52, "HSE06-D3(BJ)": 0.36, "rev-vdW-DF2": 0.19, "RPBE": 0.26, "ωB97M-V on a cluster": 0.53}, {"member": "(110), at a surface Si atom", "r²SCAN+rVV10": 0.23, "CCSD(T) on a cluster": 0.44, "HSE06-D3(BJ)": 0.31, "rev-vdW-DF2": 0.22, "RPBE": 0.23, "ωB97M-V on a cluster": 0.47}, {"member": "(111), at a surface Si atom", "r²SCAN+rVV10": 0.25, "CCSD(T) on a cluster": 0.51, "HSE06-D3(BJ)": 0.35, "rev-vdW-DF2": 0.26, "RPBE": 0.25, "ωB97M-V on a cluster": 0.52}], "agreement": {"margin": 0.03, "all methods but CCSD(T) on a cluster and RPBE and ωB97M-V on a cluster": {"on_each_member's_sign": {"agree": 4, "disagree": 0}, "on_each_pair's_order": {"agree": 0, "disagree": 1, "too_close_to_tell": 5}}, "all methods": {"on_each_member's_sign": {"agree": 4, "disagree": 0}, "on_each_pair's_order": {"agree": 0, "disagree": 1, "too_close_to_tell": 5}}, "HSE06-D3(BJ) against r²SCAN+rVV10": {"on_each_member's_sign": {"agree": 4, "disagree": 0}, "on_each_pair's_order": {"agree": 0, "disagree": 0, "too_close_to_tell": 6}, "mean_difference": 0.105, "mean_absolute_difference_as_percent_of_the_mean_size": 43.3, "mean_absolute_difference_in_changes_between_members_as_percent_of_their_mean_size": null}, "rev-vdW-DF2 against r²SCAN+rVV10": {"on_each_member's_sign": {"agree": 4, "disagree": 0}, "on_each_pair's_order": {"agree": 0, "disagree": 0, "too_close_to_tell": 6}, "mean_difference": -0.04, "mean_absolute_difference_as_percent_of_the_mean_size": 18.6, "mean_absolute_difference_in_changes_between_members_as_percent_of_their_mean_size": null}, "CCSD(T) on a cluster against r²SCAN+rVV10": {"on_each_member's_sign": {"agree": 4, "disagree": 0}, "on_each_pair's_order": {"agree": 0, "disagree": 0, "too_close_to_tell": 6}, "mean_difference": 0.258, "mean_absolute_difference_as_percent_of_the_mean_size": 106.2, "mean_absolute_difference_in_changes_between_members_as_percent_of_their_mean_size": null}, "RPBE against r²SCAN+rVV10": {"on_each_member's_sign": {"agree": 4, "disagree": 0}, "on_each_pair's_order": {"agree": 0, "disagree": 0, "too_close_to_tell": 6}, "mean_difference": 0.0075, "mean_absolute_difference_as_percent_of_the_mean_size": 3.1, "mean_absolute_difference_in_changes_between_members_as_percent_of_their_mean_size": null}, "ωB97M-V on a cluster against r²SCAN+rVV10": {"on_each_member's_sign": {"agree": 4, "disagree": 0}, "on_each_pair's_order": {"agree": 0, "disagree": 0, "too_close_to_tell": 6}, "mean_difference": 0.27, "mean_absolute_difference_as_percent_of_the_mean_size": 111.3, "mean_absolute_difference_in_changes_between_members_as_percent_of_their_mean_size": null}}}, {"quantity": "the saddle's energy from the gas, in eV", "methods_and_checks": ["Plane-wave PAW DFT on slabs in the DFT code, with no zero-point terms. A learned potential proposed the structures, r²SCAN+rVV10 converged them, and any other method is a single point on those. This sort of step missed our check against measurements. Against 3 measured activation energies for an H atom to take hydrogen from silicon or diamond, with zero-point terms added and the lowest of our mechanisms for each, r²SCAN+rVV10 was off by 0.15 eV on average (131% of their mean size), and too low in each. Most of that error is diamond's, as silicon has almost no barrier. RPBE has no dispersion term, so can put a state that dispersion binds, as it does a large adsorbed molecule, far too high. The methods' agreement is therefore also counted without it. A value “on a cluster” is a hybrid's on the slab, corrected to the named method on a cluster that is cut from it, and so isn't independent of that hybrid's."], "members": [{"member": "(001)-2×1 with rebonded SB steps, at a surface Si atom that is rebonded to a step", "r²SCAN+rVV10": 0.18, "CCSD(T) on a cluster": 0.5, "HSE06-D3(BJ)": 0.34, "rev-vdW-DF2": 0.08, "RPBE": 0.26, "ωB97M-V on a cluster": 0.53}, {"member": "(001)-2×1, at a surface Si atom", "r²SCAN+rVV10": 0.18, "CCSD(T) on a cluster": 0.5, "HSE06-D3(BJ)": 0.34, "rev-vdW-DF2": 0.07, "RPBE": 0.26, "ωB97M-V on a cluster": 0.53}, {"member": "(110), at a surface Si atom", "r²SCAN+rVV10": 0.09, "CCSD(T) on a cluster": 0.44, "HSE06-D3(BJ)": 0.3, "rev-vdW-DF2": -0.01, "RPBE": 0.23, "ωB97M-V on a cluster": 0.47}, {"member": "(111), at a surface Si atom", "r²SCAN+rVV10": 0.17, "CCSD(T) on a cluster": 0.49, "HSE06-D3(BJ)": 0.33, "rev-vdW-DF2": 0.07, "RPBE": 0.25, "ωB97M-V on a cluster": 0.52}], "agreement": {"margin": 0.03, "all methods but CCSD(T) on a cluster and RPBE and ωB97M-V on a cluster": {"on_each_member's_sign": {"agree": 3, "disagree": 0, "too_close_to_tell": 1}, "on_each_pair's_order": {"agree": 2, "disagree": 0, "too_close_to_tell": 4}}, "all methods": {"on_each_member's_sign": {"agree": 3, "disagree": 0, "too_close_to_tell": 1}, "on_each_pair's_order": {"agree": 0, "disagree": 0, "too_close_to_tell": 6}}, "HSE06-D3(BJ) against r²SCAN+rVV10": {"on_each_member's_sign": {"agree": 4, "disagree": 0}, "on_each_pair's_order": {"agree": 2, "disagree": 0, "too_close_to_tell": 4}, "mean_difference": 0.173, "mean_absolute_difference_as_percent_of_the_mean_size": 111.3, "mean_absolute_difference_in_changes_between_members_as_percent_of_their_mean_size": 53.6}, "rev-vdW-DF2 against r²SCAN+rVV10": {"on_each_member's_sign": {"agree": 3, "disagree": 0, "too_close_to_tell": 1}, "on_each_pair's_order": {"agree": 3, "disagree": 0, "too_close_to_tell": 3}, "mean_difference": -0.102, "mean_absolute_difference_as_percent_of_the_mean_size": 66.1, "mean_absolute_difference_in_changes_between_members_as_percent_of_their_mean_size": 10.7}, "CCSD(T) on a cluster against r²SCAN+rVV10": {"on_each_member's_sign": {"agree": 4, "disagree": 0}, "on_each_pair's_order": {"agree": 3, "disagree": 0, "too_close_to_tell": 3}, "mean_difference": 0.328, "mean_absolute_difference_as_percent_of_the_mean_size": 211.3, "mean_absolute_difference_in_changes_between_members_as_percent_of_their_mean_size": 32.1}, "RPBE against r²SCAN+rVV10": {"on_each_member's_sign": {"agree": 4, "disagree": 0}, "on_each_pair's_order": {"agree": 0, "disagree": 0, "too_close_to_tell": 6}, "mean_difference": 0.095, "mean_absolute_difference_as_percent_of_the_mean_size": 61.3, "mean_absolute_difference_in_changes_between_members_as_percent_of_their_mean_size": 64.3}, "ωB97M-V on a cluster against r²SCAN+rVV10": {"on_each_member's_sign": {"agree": 4, "disagree": 0}, "on_each_pair's_order": {"agree": 3, "disagree": 0, "too_close_to_tell": 3}, "mean_difference": 0.358, "mean_absolute_difference_as_percent_of_the_mean_size": 230.6, "mean_absolute_difference_in_changes_between_members_as_percent_of_their_mean_size": 32.1}}}, {"quantity": "the adsorption energy, in eV", "methods_and_checks": ["Plane-wave PAW DFT on slabs in the DFT code, with no zero-point terms. A learned potential proposed the structures, r²SCAN+rVV10 converged them, and any other method is a single point on those. This sort of step missed our check against measurements. Against 3 measured activation energies for an H atom to take hydrogen from silicon or diamond, with zero-point terms added and the lowest of our mechanisms for each, r²SCAN+rVV10 was off by 0.15 eV on average (131% of their mean size), and too low in each. Most of that error is diamond's, as silicon has almost no barrier. RPBE has no dispersion term, so can put a state that dispersion binds, as it does a large adsorbed molecule, far too high. The methods' agreement is therefore also counted without it. A value “on a cluster” is a hybrid's on the slab, corrected to the named method on a cluster that is cut from it, and so isn't independent of that hybrid's."], "members": [{"member": "(001)-2×1 with rebonded SB steps, at a surface Si atom that is rebonded to a step", "r²SCAN+rVV10": -0.06, "CCSD(T) on a cluster": -0.03, "HSE06-D3(BJ)": -0.03, "rev-vdW-DF2": -0.06, "RPBE": 0.05, "ωB97M-V on a cluster": 0.0}, {"member": "(001)-2×1, at a surface Si atom", "r²SCAN+rVV10": -0.07, "CCSD(T) on a cluster": -0.01, "HSE06-D3(BJ)": -0.02, "rev-vdW-DF2": -0.07, "RPBE": 0.08, "ωB97M-V on a cluster": 0.01}, {"member": "(110), at a surface Si atom", "r²SCAN+rVV10": -0.07, "CCSD(T) on a cluster": 0.0, "HSE06-D3(BJ)": -0.01, "rev-vdW-DF2": -0.08, "RPBE": 0.08, "ωB97M-V on a cluster": 0.03}, {"member": "(111), at a surface Si atom", "r²SCAN+rVV10": -0.05, "CCSD(T) on a cluster": -0.02, "HSE06-D3(BJ)": -0.02, "rev-vdW-DF2": -0.06, "RPBE": 0.05, "ωB97M-V on a cluster": 0.01}], "agreement": {"margin": 0.03, "all methods but CCSD(T) on a cluster and RPBE and ωB97M-V on a cluster": {"on_each_member's_sign": {"agree": 0, "disagree": 0, "too_close_to_tell": 4}, "on_each_pair's_order": {"agree": 0, "disagree": 0, "too_close_to_tell": 6}}, "all methods": {"on_each_member's_sign": {"agree": 0, "disagree": 4}, "on_each_pair's_order": {"agree": 0, "disagree": 0, "too_close_to_tell": 6}}, "HSE06-D3(BJ) against r²SCAN+rVV10": {"on_each_member's_sign": {"agree": 0, "disagree": 0, "too_close_to_tell": 4}, "on_each_pair's_order": {"agree": 0, "disagree": 0, "too_close_to_tell": 6}, "mean_difference": 0.0425, "mean_absolute_difference_as_percent_of_the_mean_size": 68.0, "mean_absolute_difference_in_changes_between_members_as_percent_of_their_mean_size": null}, "rev-vdW-DF2 against r²SCAN+rVV10": {"on_each_member's_sign": {"agree": 4, "disagree": 0}, "on_each_pair's_order": {"agree": 0, "disagree": 0, "too_close_to_tell": 6}, "mean_difference": -0.005, "mean_absolute_difference_as_percent_of_the_mean_size": 8.0, "mean_absolute_difference_in_changes_between_members_as_percent_of_their_mean_size": null}, "CCSD(T) on a cluster against r²SCAN+rVV10": {"on_each_member's_sign": {"agree": 0, "disagree": 0, "too_close_to_tell": 4}, "on_each_pair's_order": {"agree": 0, "disagree": 0, "too_close_to_tell": 6}, "mean_difference": 0.0475, "mean_absolute_difference_as_percent_of_the_mean_size": 76.0, "mean_absolute_difference_in_changes_between_members_as_percent_of_their_mean_size": null}, "RPBE against r²SCAN+rVV10": {"on_each_member's_sign": {"agree": 0, "disagree": 4}, "on_each_pair's_order": {"agree": 0, "disagree": 0, "too_close_to_tell": 6}, "mean_difference": 0.128, "mean_absolute_difference_as_percent_of_the_mean_size": 204.0, "mean_absolute_difference_in_changes_between_members_as_percent_of_their_mean_size": null}, "ωB97M-V on a cluster against r²SCAN+rVV10": {"on_each_member's_sign": {"agree": 0, "disagree": 0, "too_close_to_tell": 4}, "on_each_pair's_order": {"agree": 0, "disagree": 0, "too_close_to_tell": 6}, "mean_difference": 0.075, "mean_absolute_difference_as_percent_of_the_mean_size": 120.0, "mean_absolute_difference_in_changes_between_members_as_percent_of_their_mean_size": null}}}, {"quantity": "the reaction energy, in eV", "methods_and_checks": ["Plane-wave PAW DFT on slabs in the DFT code, with no zero-point terms. A learned potential proposed the structures, r²SCAN+rVV10 converged them, and any other method is a single point on those. This sort of step missed our check against measurements. Against 3 measured activation energies for an H atom to take hydrogen from silicon or diamond, with zero-point terms added and the lowest of our mechanisms for each, r²SCAN+rVV10 was off by 0.15 eV on average (131% of their mean size), and too low in each. Most of that error is diamond's, as silicon has almost no barrier. RPBE has no dispersion term, so can put a state that dispersion binds, as it does a large adsorbed molecule, far too high. The methods' agreement is therefore also counted without it. A value “on a cluster” is a hybrid's on the slab, corrected to the named method on a cluster that is cut from it, and so isn't independent of that hybrid's."], "members": [{"member": "(001)-2×1 with rebonded SB steps, at a surface Si atom that is rebonded to a step", "r²SCAN+rVV10": -0.37, "CCSD(T) on a cluster": -0.38, "HSE06-D3(BJ)": -0.33, "rev-vdW-DF2": -0.49, "RPBE": -0.67, "ωB97M-V on a cluster": -0.3}, {"member": "(001)-2×1, at a surface Si atom", "r²SCAN+rVV10": -0.37, "CCSD(T) on a cluster": -0.37, "HSE06-D3(BJ)": -0.33, "rev-vdW-DF2": -0.49, "RPBE": -0.72, "ωB97M-V on a cluster": -0.29}, {"member": "(110), at a surface Si atom", "r²SCAN+rVV10": -0.92, "CCSD(T) on a cluster": -0.89, "HSE06-D3(BJ)": -0.85, "rev-vdW-DF2": -1.09, "RPBE": -1.52, "ωB97M-V on a cluster": -0.81}, {"member": "(111), at a surface Si atom", "r²SCAN+rVV10": -0.4, "CCSD(T) on a cluster": -0.41, "HSE06-D3(BJ)": -0.37, "rev-vdW-DF2": -0.52, "RPBE": -0.83, "ωB97M-V on a cluster": -0.33}], "agreement": {"margin": 0.03, "all methods but CCSD(T) on a cluster and RPBE and ωB97M-V on a cluster": {"on_each_member's_sign": {"agree": 4, "disagree": 0}, "on_each_pair's_order": {"agree": 3, "disagree": 0, "too_close_to_tell": 3}}, "all methods": {"on_each_member's_sign": {"agree": 4, "disagree": 0}, "on_each_pair's_order": {"agree": 3, "disagree": 0, "too_close_to_tell": 3}}, "HSE06-D3(BJ) against r²SCAN+rVV10": {"on_each_member's_sign": {"agree": 4, "disagree": 0}, "on_each_pair's_order": {"agree": 3, "disagree": 0, "too_close_to_tell": 3}, "mean_difference": 0.045, "mean_absolute_difference_as_percent_of_the_mean_size": 8.7, "mean_absolute_difference_in_changes_between_members_as_percent_of_their_mean_size": 7.1}, "rev-vdW-DF2 against r²SCAN+rVV10": {"on_each_member's_sign": {"agree": 4, "disagree": 0}, "on_each_pair's_order": {"agree": 3, "disagree": 0, "too_close_to_tell": 3}, "mean_difference": -0.133, "mean_absolute_difference_as_percent_of_the_mean_size": 25.7, "mean_absolute_difference_in_changes_between_members_as_percent_of_their_mean_size": 8.9}, "CCSD(T) on a cluster against r²SCAN+rVV10": {"on_each_member's_sign": {"agree": 4, "disagree": 0}, "on_each_pair's_order": {"agree": 3, "disagree": 0, "too_close_to_tell": 3}, "mean_difference": 0.0025, "mean_absolute_difference_as_percent_of_the_mean_size": 2.4, "mean_absolute_difference_in_changes_between_members_as_percent_of_their_mean_size": 7.7}, "RPBE against r²SCAN+rVV10": {"on_each_member's_sign": {"agree": 4, "disagree": 0}, "on_each_pair's_order": {"agree": 3, "disagree": 0, "too_close_to_tell": 3}, "mean_difference": -0.42, "mean_absolute_difference_as_percent_of_the_mean_size": 81.6, "mean_absolute_difference_in_changes_between_members_as_percent_of_their_mean_size": 58.3}, "ωB97M-V on a cluster against r²SCAN+rVV10": {"on_each_member's_sign": {"agree": 4, "disagree": 0}, "on_each_pair's_order": {"agree": 3, "disagree": 0, "too_close_to_tell": 3}, "mean_difference": 0.0825, "mean_absolute_difference_as_percent_of_the_mean_size": 16.0, "mean_absolute_difference_in_changes_between_members_as_percent_of_their_mean_size": 7.7}}}]}